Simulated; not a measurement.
{"film": "amorphous Ga–Zn oxide (Ga:Zn = 1:1)", "defect": "one added H", "method": "Plane-wave PAW DFT in VASP 6.6.1, with the potentials In_d, Ga_d_GW, Zn, O and H, at 450 eV, in a periodic amorphous cell of about 72 metal atoms, made self-consistent at the one k-point (¼, ¼, ¼). Each run begins with a rough one in PBEsol, which in a charged cell gives a BRMIX warning, as it starts from neutral atoms. Every run is a single point at a structure that r²SCAN relaxed in our DFT code, in a cell that a learned potential had quenched. A defect's structure is a minimum from a search about one site. It needn't be the lowest there, nor its charge the stable one. The cell has one defect for about 100 O, and a uniform background cancels any charge. Its O are matched to the perfect film's by the least movement, which also names any vacant site, and a distance from the defect is from the nearest of that site and its H. r²SCAN and LAK are meta-GGAs, and HSE06 is a screened hybrid. A shift is a core electron's binding energy, as XPS sees it, less its element's mean in the perfect cell. An initial-state shift has no hole, and is that of the depth of r²SCAN's 1s level, for the metals too. A shift with the hole comes from the cost in total energy of taking an electron from one atom's O 1s, In 3d, Ga 2p or Zn 2p shell and out of the cell, while the valence electrons relax, without spin, and the atoms and the other core electrons are held. That cost less the 1s level's depth is set against its mean over eight O, or two atoms of that metal, drawn at random from the perfect cell, and the difference is added to the initial-state shift. A defect's cell is aligned with the perfect one on the levels of the half of the atoms that lie furthest from the defect. The atoms described are any hydroxyl's O, the nearest metal to any H on metal and, where electrons are trapped, the nearby metal or pair of metals whose spheres gain most s electrons in r²SCAN. Beside an H, those must also match the metals that hold the electrons in our DFT code. If that leaves no O or no metal, the most changed one is added, which is that within 4 Å whose 1s level the defect moves most, up or down. In, Ga and Zn count as bonded to O within 2.65, 2.35 and 2.5 Å, and to H within 2.45, 2.2 and 2.25, and H to O within 1.3.", "film's_making": "The film is modelled by 8 cubic, periodic and stoichiometric cells of 162 atoms, with no surface and no hydrogen of their own. A learned potential cooled each from a melt, at 10 K/ps from 1,900 to 700 K, at no pressure. r²SCAN relaxed the cells to zero pressure, though a cube keeps a shear stress of about 1 GPa, and aged them: it put a vacancy (neutral, and +2) or a proton at each O, or a hydride beside each metal atom, relaxed, undid that and relaxed again, and kept any form that was over 0.04 eV lower with no O–O or metal–metal bond. A wider search can still find lower ones. A sputtered or ALD film isn't made so, and its structure may differ.", "known_errors": "An initial-state shift can have the wrong sign beside a defect: in our first 450 or so defects, r²SCAN's hole added 0.4 to 1.0 eV at a hydroxyl, and took 0.3 to 1.0 eV from a metal with trapped electrons, 0.2 ± 0.1 from a hydride's metal and 0.1 ± 0.2 from an O beside a vacancy. Beside a charged defect that was alone, with no free carriers, the shifts would be roughly 0.2 eV higher for each positive charge and lower for each negative one, which can be 100% of them, and that isn't added. The few drawn atoms leave the zero of the shifts with a hole unsure by about 0.04 eV, or 8% of a shift of 0.5 eV. In five defects' cells, a cutoff of 600 eV or four k-points moved r²SCAN's shifts by at most 0.01 eV, or 2% of their mean size. Between gases, such shifts were within about 5% of those of PySCF with all electrons, though each metal had only two or three gases. No larger cell was tried, and no second code has repeated a film.", "lab_check": "Against hydroxyls' measured O 1s shifts in eight crystalline hydroxides and oxyhydroxides, r²SCAN's were 14% (0.16 eV) off on average, mostly too small, which passes our bar of 25%. LAK's and HSE06's were 12% off. In amorphous InGaZnO₄, ZnGa₂O₄ and ZnAl₂O₄, seven separations of O 1s from a metal's line, less the same in that metal's own oxide, were 92% (0.23 eV) off in r²SCAN, which misses that bar, though the sources themselves scatter by 0.1 to 0.3 eV. The shifts of metal–metal bonds in GaSe and InSe had the right sign and were 33% too small, but are too few for a test. No shift at a vacancy or a hydride was checked.", "series": "XPS shifts: added H atoms in amorphous Ga–Zn oxide (Ga:Zn = 1:1)", "cell": {"name": "cell 4, site 106", "atoms_with_no_defect": "Ga36 Zn36 O90", "side_Å": 12.64, "film's_density_g/cm³": 5.17}, "charge": "−1", "hydrogen_is": "a hydroxyl", "atoms_within_4_Å_of_the_defect_or_described_below,_by_their_numbers_in_this_cell,_xyz_in_Å": "H 162: 0.00 0.00 0.00; O 118: 0.33 0.09 -0.94; O 114: 0.02 -0.06 1.58; Zn 65: 1.65 1.47 -0.29; Zn 61: 0.49 -1.80 -1.60; Ga 5: -0.99 -1.55 1.63; O 141: -0.68 -2.38 -0.01; Zn 36: -0.61 1.20 -2.37; O 120: 2.19 -1.98 -0.47; O 144: 0.44 2.80 -1.02; Ga 21: 1.29 0.52 2.69; O 106: -2.47 1.20 -1.81; O 98: 2.38 1.65 1.59; O 122: 3.17 0.88 -1.33; O 105: -2.68 -1.04 2.16; Ga 7: 3.17 -0.90 -1.59; O 83: -2.07 3.06 0.77; O 135: 2.00 -1.24 -3.03; Ga 26: -0.47 3.82 0.23; Ga 15: -1.99 -3.33 -0.81; Ga 28: 0.90 0.21 -3.98", "about_this_form": ["A wider search in r²SCAN has since found a lower form at this site and charge.", "Its H is bonded as at charge +1, and metals nearby trap the two further electrons. Except in Ga-rich films with no In, such forms nearly always lie over their site's form at +1 in HSE06, even with the Fermi level at the conduction edge."], "atoms": [{"line": "O 1s of atom 118", "is": "a hydroxyl's O", "neighbours_(and_how_many_O_each_metal_has)": "Zn at 2.00 Å (5 O), Zn at 2.03 Å (4 O), Zn at 2.04 Å (3 O); H at 0.996 Å", "from_the_defect_Å": 1.0, "in_the_perfect_film": "Ga at 1.83 Å (4 O), Zn at 1.85 Å (4 O), Zn at 1.98 Å (5 O)", "moved_from_there_Å": 1.7, "initial-state_shift_in_r²SCAN_eV": -0.35, "of_which_the_change_from_the_perfect_film_eV": 0.11, "shift_with_the_hole_eV": {"r²SCAN": 0.04, "LAK": 0.09, "HSE06": -0.01}}, {"line": "Ga 2p of atom 28", "is": "a metal with a share of the trapped electrons", "neighbours": "O at 1.84, 1.91 and 2.04 Å; nearest metal Zn at 2.41 Å", "from_the_defect_Å": 4.08, "in_the_perfect_film": "O at 1.81, 1.83, 1.86 and 1.91 Å; nearest metal Zn at 2.87 Å", "moved_from_there_Å": 0.45, "s_electrons_gained_in_r²SCAN": 0.13, "initial-state_shift_in_r²SCAN_eV": -0.65, "of_which_the_change_from_the_perfect_film_eV": -0.21, "shift_with_the_hole_eV": {"r²SCAN": -1.06, "LAK": -1.1, "HSE06": -1.17}}, {"line": "Zn 2p of atom 36", "is": "a metal with a share of the trapped electrons", "neighbours": "O at 1.95, 2.04 and 2.34 Å; nearest metal Ga at 2.41 Å", "from_the_defect_Å": 2.73, "in_the_perfect_film": "O at 1.85, 1.90, 2.03 and 2.12 Å; nearest metal Zn at 2.88 Å", "moved_from_there_Å": 0.47, "s_electrons_gained_in_r²SCAN": 0.07, "initial-state_shift_in_r²SCAN_eV": 0.28, "of_which_the_change_from_the_perfect_film_eV": 0.22, "shift_with_the_hole_eV": {"r²SCAN": -0.24, "LAK": -0.29, "HSE06": -0.35}}], "other_atoms_within_4_Å": {"columns": "the atom (and its neighbours), its distance from the defect in Å, its initial-state shift in r²SCAN, and the change in that from the perfect film, in eV", "rows": ["O 114 (Ga2, was Ga2Zn) 1.58 -0.69 -0.81", "Zn 65 (4 O) 2.23 0.03 -0.39", "Zn 61 (5 O) 2.46 -0.07 0.06", "Ga 5 (4 O) 2.46 -0.29 -0.33", "O 141 (Ga2Zn) 2.47 -0.06 -0.12", "O 120 (Ga2Zn) 2.98 -0.14 -0.12", "O 144 (GaZn3) 3.01 0.03 -0.57", "Ga 21 (4 O) 3.03 -0.09 -0.21", "O 106 (GaZn2) 3.29 -0.08 -0.01", "O 98 (GaZn3) 3.31 0.55 0.17", "O 122 (Ga2Zn) 3.55 0.03 -0.20", "O 105 (GaZn3) 3.60 -0.30 -0.14", "Ga 7 (4 O) 3.66 0.01 0.00", "O 83 (Ga3) 3.77 0.49 -0.06", "O 135 (Ga2Zn2) 3.83 -0.15 -0.11", "Ga 26 (4 O) 3.85 -0.12 -0.20", "Ga 15 (4 O) 3.97 -0.34 -0.08"]}, "initial-state_shifts_in_r²SCAN_of_the_cell's_89_O_other_than_a_hydroxyl's": {"mean_change_from_the_perfect_film_of_the_10_within_4_Å_eV": -0.2, "greatest_eV": {"here": 0.96, "at_the_same_sites_in_the_perfect_film": 1.13}, "number_over_+0.8_eV": {"here": 1, "at_the_same_sites_in_the_perfect_film": 2}}, "rough_addition_to_the_shifts_beside_the_defect_if_it_were_alone,_with_no_background_or_free_carriers,_as_a_point_charge_in_the_film's_calculated_static_permittivity_eV": -0.25, "mean_seconds_for_one_hole_on_16_vCPUs,_with_the_last_two_starting_from_r²SCAN's_orbitals": {"the start in PBEsol": 304, "r²SCAN": 323, "LAK": 382, "HSE06": 3592}, "run_times": ["r²SCAN ground state, with core levels and field gradients, in VASP, 2 runs (162 to 163 atoms): 352 to 499 s each on 16 vCPUs (AMD EPYC).", "single points with a core hole in r²SCAN, then LAK, then HSE06, in VASP, 3 runs (163 atoms): 4,311 to 5,134 s each on 16 vCPUs (AMD EPYC).", "LAK ground state, with core levels and field gradients, in VASP (163 atoms): 694 s on 16 vCPUs (AMD EPYC).", "HSE06 ground state, with core levels and field gradients, in VASP (163 atoms): 2,956 s on 16 vCPUs (Intel Xeon)."]}